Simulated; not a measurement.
{"formula": "Na2In2SiS6", "space_group": "Cc", "property": "relaxed structure and ground state", "method": {"name": "PBE0", "program": "dft", "in_general": "The crystal is relaxed with density functional theory in a plane-wave PAW code, using PBE0, a hybrid functional with a quarter of exact exchange, with spin. DFT starts from a learned potential's guess (PET-MAD or PET-OMat) where that lies near the starting structure, and from the starting structure too where the guess goes far. A few collinear magnetic orders are tried wherever a moment survives, and the relaxation keeps the starting symmetry unless such an order lowers it. All this is at 0 K, for perfectly ordered crystals, without zero-point energy, spin–orbit coupling, a Hubbard U or long-range dispersion forces. Here r²SCAN relaxes each crystal first and searches its magnetic orders. PBE0 then relaxes it again on a coarser k-mesh, and its energy is corrected to the usual mesh by the change that r²SCAN shows between the two. In HSE06, where we tested it, that leaves an error of about 2 meV per atom in an insulator, and up to 20 in a metal. Where both functionals give a crystal no moments and a gap of over 0.15 eV, and r²SCAN shows that the coarser mesh displaces its structure, that is corrected in the same way.", "caveats": ["PBE0 is meant for wide gaps. In our tests, those that it put under 5 eV were 0.5 eV too wide on average, though ZnO's and AgCl's were a little too narrow."]}, "structure": {"cell": {"a": 12.037, "b": 7.954, "c": 12.345, "beta": 108.12}, "sites": [["Na", "4a", 0, 0.0708, 0], ["Na", "4a", 0.2214, 0.2922, 0.681], ["In", "4a", 0.0436, 0.4115, 0.3178], ["In", "4a", 0.3631, 0.0508, 0.0168], ["Si", "4a", 0.2986, 0.2136, 0.26], ["S", "4a", 0.024, 0.2803, 0.4899], ["S", "4a", 0.2261, 0.005, 0.3211], ["S", "4a", 0.2262, 0.2285, 0.0806], ["S", "4a", 0.2553, 0.439, 0.3337], ["S", "4a", 0.4228, 0.203, 0.6341], ["S", "4a", 0.4843, 0.215, 0.31]], "relaxed_in": "PBE0", "starting_structure": "a measured one from the Crystallography Open Database", "before_relaxation": {"space_group": "Cc", "cell": {"a": 11.983, "b": 7.786, "c": 12.126, "beta": 108.15}, "sites": [["Na", "4a", 0, 0.0696, 0], ["Na", "4a", 0.2175, 0.3169, 0.661], ["In", "4a", 0.0348, 0.4168, 0.3085], ["In", "4a", 0.3516, 0.0585, 0.0054], ["Si", "4a", 0.2909, 0.22, 0.2539], ["S", "4a", 0.0159, 0.2791, 0.4813], ["S", "4a", 0.216, 0.0031, 0.3085], ["S", "4a", 0.2194, 0.2454, 0.0715], ["S", "4a", 0.2478, 0.4441, 0.3333], ["S", "4a", 0.4147, 0.1982, 0.623], ["S", "4a", 0.4765, 0.2237, 0.3024]]}}, "values": {"volume_Å3_per_atom": 25.53, "density_g_per_cm3": 2.93, "formation_energy_eV_per_atom": -0.983, "band_gap_eV": 4.2, "least_direct_gap_eV": 4.2, "magnetic_order": "none"}, "measured": ["Measured at an unlisted temperature: a = 11.983 Å, b = 7.786 Å, c = 12.126 Å and β = 108.15° (Yohannan and Vidyasagar, Journal of Solid State Chemistry, 2016; COD 1561502). The relaxed volume is 4.5% larger. In the measured cell, the relaxed fractional coordinates put every atom within 0.25 Å of its measured place."], "notes_on_the_results": {"notes": ["Relaxed Na₂In₂SiS₆: space group Cc, 22 atoms in the primitive cell, 25.53 Å³ per atom, 2.93 g/cm³", "Neighbours: Na1 has 5 S at 2.79 to 3.02 Å [distorted NaS₅ trigonal bipyramid]. Na2 has 4 S at 2.75 to 2.92 Å [NaS₄ tetrahedron, angles 93 to 120°]. In1 and In2 have 4 S at 2.44 to 2.51 Å [InS₄ tetrahedron, angles 96 to 117°]. Si has 4 S (2 at 2.12, 1 at 2.13 and 1 at 2.15 Å) [SiS₄ tetrahedron, angles 104 to 114°]. S1 and S5 have 2 In at 2.44 to 2.46 Å (100 to 103° apart) and 2 Na at 2.75 to 2.81 Å. S2, S3 and S6 have 1 Si at 2.12 to 2.13 Å, 1 In at 2.48 to 2.51 Å (Si–S–In 102 to 105°) and 1 Na at 2.86 to 2.92 Å. S4 has 1 Si at 2.15 Å, 1 In at 2.50 Å and 2 Na at 2.80 and 3.02 Å. The shortest In–Si distance is 3.57 Å, Na–Si 3.62 Å, In–In 3.76 Å and Na–In 3.90 Å.", "DFT ends in this structure both from the starting structure and from a learned potential's guess. Those two relaxations were in r²SCAN, from whose result PBE0 went on.", "Formation energy: −0.983 eV per atom, from bcc Na (space group Im-3m), tetragonal In (space group I4/mmm), Si (space group Fd-3m) and orthorhombic S₈ (space group Fddd).", "Magnetism: no moments.", "r²SCAN had relaxed the crystal to 25.26 Å³ per atom.", "Band gap (PBE0): 4.20 eV, direct, at Γ. On this structure r²SCAN's gap is 2.89 eV, and direct. PBE0 is meant for wide gaps. In our tests, those that it put under 5 eV were 0.5 eV too wide on average, though ZnO's and AgCl's were a little too narrow."]}, "run_times": {"this_calculation": ["The learned potential PET-MAD, first guess at the structure, which DFT may not use (22 atoms): 13 s on 4 vCPUs (AMD EPYC).", "r²SCAN single point, 4 runs (22 atoms): from 14 s (24 k-points, spin-polarised) to 35 s (75 k-points) on 16 vCPUs (Intel Xeon), summing to 89 s.", "r²SCAN single point (22 atoms, 15 k-points): 20 s on 4 vCPUs (AMD EPYC).", "r²SCAN relaxation, 2 runs (22 atoms, 6 steps): 11 s (15 k-points) and 20 s (24 k-points) on 16 vCPUs (Intel Xeon).", "PBE0 relaxation (22 atoms, 15 k-points, 6 steps): 93 s on 16 vCPUs (Intel Xeon).", "r²SCAN single point with band energies (22 atoms, 24 k-points, bands at 50 k-points): 19 s on 16 vCPUs (Intel Xeon).", "r²SCAN single point with band energies (22 atoms, 24 k-points, bands at 5 k-points): 24 s on 4 vCPUs (AMD EPYC).", "PBE0 single point with band energies (22 atoms, 24 k-points, bands at 2 k-points): 1.9 min on 32 vCPUs (Intel Xeon).", "Together these used 2.1 vCPU-hours."]}}